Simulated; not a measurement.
{"film": "amorphous In–Ga–Zn oxide (In:Ga:Zn = 1:3:6)", "defect": "one added H", "method": "Plane-wave PAW DFT in VASP 6.6.1, with the potentials In_d, Ga_d_GW, Zn, O and H, at 450 eV, in a periodic amorphous cell of about 72 metal atoms, made self-consistent at the one k-point (¼, ¼, ¼). Each run begins with a rough one in PBEsol, which in a charged cell gives a BRMIX warning, as it starts from neutral atoms. Every run is a single point at a structure that r²SCAN relaxed in our DFT code, in a cell that a learned potential had quenched. A defect's structure is a minimum from a search about one site. It needn't be the lowest there, nor its charge the stable one. The cell has one defect for about 100 O, and a uniform background cancels any charge. Its O are matched to the perfect film's by the least movement, which also names any vacant site, and a distance from the defect is from the nearest of that site and its H. The O K edge is the absorption of X-rays by one O's 1s electron, in the dipole approximation, as the mean of three polarisations. The cell is made self-consistent, without spin, with a whole 1s electron or half of one taken from that O and from the cell, in the meta-GGA r²SCAN or LAK. With that density held, the empty levels are found at four special k-points. A line's energy is its level, plus the cost in total energy of the whole hole in the same functional, plus one constant for each method, which puts crystalline ZnO's highest peak at 537.6 eV, the median of seven published spectra, which span 1.1 eV. Lines are Gaussians, 1 eV wide at half height, and there are no vibrations or excitations of a second electron. Everything is for 528 to 548 eV. The edge is where the cross-section first reaches 0.25 Mb, the mean energy is weighted by it, and a peak is a maximum that stands out by 3% of the highest. An initial-state shift is the depth of r²SCAN's 1s level with no hole, less the mean in the perfect cell. For that, the levels of the half of the atoms that lie furthest from the defect are aligned with the perfect cell's. The O is the hydroxyl's, or at a vacancy the one within 4 Å whose level the vacancy changes most, up or down. It's compared with the O at the same site of the perfect film. A film's spectrum would be the mean over all its O. The initial-state shifts aren't corrected for the charged defect's periodic images or background. In, Ga and Zn count as bonded to O within 2.65, 2.35 and 2.5 Å, and to H within 2.45, 2.2 and 2.25, and H to O within 1.3.", "film's_making": "The film is modelled by 8 cubic, periodic and stoichiometric cells of 154 atoms, with no surface and no hydrogen of their own. A learned potential cooled each from a melt, at 10 K/ps from 1,900 to 700 K, at no pressure. r²SCAN relaxed the cells to zero pressure, though a cube keeps a shear stress of about 1 GPa, and aged them: it put a vacancy (neutral, and +2) or a proton at each O, or a hydride beside each metal atom, relaxed, undid that and relaxed again, and kept any form that was over 0.04 eV lower with no O–O or metal–metal bond. A wider search can still find lower ones. A sputtered or ALD film isn't made so, and its structure may differ.", "known_errors": "At three sites in r²SCAN with a whole hole, a 3×3×3 mesh in place of the four k-points changed the cross-section by 1% on average, and moved the edge and peaks by at most 0.1 eV, though a faint peak can come or go. No larger cell was tried, and no second code has repeated a spectrum.", "lab_check": "Six measured peaks of crystalline β-Ga₂O₃, In₂O₃ and Mg(OH)₂ were compared with our nearest ones. On the scale that we had fixed beforehand, from the highest peaks of ZnO and MgO, r²SCAN's with a whole hole were 1.0 eV off on average, or 30% of the peaks' spacing, which misses our bar of 15%. That matched different peaks of MgO, so after seeing the spectra we set the scale here on ZnO alone. On it the miss is 0.5 eV (15%) with a whole hole in either functional, which is no fresh test. Half a hole does as well on the oxides, but gives no separate first peak in the hydroxide. The heights weren't checked, and we found no measured spectrum of a film like these or of a defect.", "series": "O K edges: added H atoms in amorphous In–Ga–Zn oxide (In:Ga:Zn = 1:3:6)", "cell": {"name": "cell 4, site 108", "atoms_with_no_defect": "In7 Ga21 Zn42 O84", "side_Å": 12.47, "film's_density_g/cm³": 5.44}, "charge": "+1", "hydrogen_is": "a hydroxyl", "atoms_within_4_Å_of_the_defect_or_described_below,_by_their_numbers_in_this_cell,_xyz_in_Å": "H 154: 0.00 0.00 0.00; O 123: 0.89 0.41 0.30; O 125: -1.20 -0.66 -0.66; Zn 32: 1.97 -1.22 1.04; Zn 65: 0.99 1.11 2.21; In 0: 2.18 0.77 -1.38; Zn 37: -0.74 -0.88 -2.45; O 124: 0.46 -2.36 1.40; Ga 18: -2.77 0.09 -0.20; O 79: -2.25 1.81 0.44; Zn 68: -0.86 2.75 -0.50; O 86: -0.51 0.07 2.92; O 140: 0.87 2.51 -1.47; O 108: 1.25 -0.99 -2.76; Zn 30: -1.91 1.28 2.33; O 97: 3.23 -0.88 -0.41; Ga 25: -0.37 -1.74 2.94; Zn 64: -0.10 -3.52 0.07; O 129: 2.42 -0.37 2.75; O 82: -1.14 0.71 -3.60; O 142: -0.58 2.66 2.85; Zn 35: -0.15 2.38 -3.21", "about_this_form": ["The perfect film here is a lower form of the cell, to which the search for this defect led.", "The film doesn't go back once this defect is undone, so its changes include a lasting rearrangement."], "O": "atom 123", "is": "a hydroxyl's O", "neighbours_(and_how_many_O_each_metal_has)": "Zn at 2.04 Å (5 O), Zn at 2.09 Å (4 O), In at 2.15 Å (6 O); H at 1.028 Å", "from_the_defect_Å": 1.03, "in_the_perfect_film": "Zn at 1.88 Å (4 O), Zn at 2.00 Å (5 O), Zn at 2.05 Å (4 O), In at 2.16 Å (6 O)", "moved_from_there_Å": 0.51, "initial-state_shift_in_r²SCAN_eV": 0.1, "of_which_the_change_from_the_perfect_film_eV": 0.47, "absorption_in_the_perfect_film": {"cross-section_in_Mb_at_every_0.5_eV_from_528_eV": {"r²SCAN, whole hole": "0.00 0.00 0.00 0.00 0.00 0.02 0.05 0.12 0.23 0.38 0.59 0.82 0.96 0.98 0.86 0.77 0.84 0.92 0.88 0.79 0.76 0.73 0.63 0.52 0.47 0.50 0.51 0.48 0.46 0.43 0.39 0.37 0.37 0.38 0.41 0.43 0.43 0.40 0.37 0.32 0.30", "r²SCAN, half a hole": "0.00 0.00 0.00 0.00 0.01 0.04 0.09 0.16 0.26 0.40 0.56 0.71 0.85 0.92 0.87 0.87 0.99 1.08 1.04 0.95 0.93 0.92 0.79 0.67 0.67 0.68 0.65 0.61 0.56 0.49 0.46 0.44 0.46 0.49 0.51 0.49 0.48 0.47 0.42 0.37 0.36", "LAK, whole hole": "0.00 0.00 0.00 0.00 0.00 0.02 0.07 0.14 0.25 0.41 0.63 0.85 0.97 0.94 0.79 0.73 0.80 0.87 0.84 0.76 0.72 0.68 0.59 0.49 0.46 0.48 0.50 0.47 0.45 0.42 0.37 0.36 0.36 0.38 0.41 0.42 0.41 0.39 0.36 0.32 0.30"}, "peaks_in_eV_(and_Mb)": {"r²SCAN, whole hole": "534.3 (0.99), 536.6 (0.92), 540.9 (0.51), 545.6 (0.44)", "r²SCAN, half a hole": "534.5 (0.92), 536.5 (1.08), 545.0 (0.51)", "LAK, whole hole": "534.1 (0.98), 536.6 (0.87), 540.9 (0.50), 545.5 (0.42)"}, "edge_eV": {"r²SCAN, whole hole": 532.07, "r²SCAN, half a hole": 531.95, "LAK, whole hole": 532.0}, "mean_energy_eV": {"r²SCAN, whole hole": 538.7, "r²SCAN, half a hole": 538.95, "LAK, whole hole": 538.64}}, "absorption_with_the_defect": {"cross-section_in_Mb_at_every_0.5_eV_from_528_eV": {"r²SCAN, whole hole": "0.00 0.00 0.00 0.00 0.00 0.00 0.01 0.03 0.08 0.15 0.23 0.31 0.42 0.52 0.54 0.56 0.57 0.57 0.64 0.78 0.93 1.12 1.44 1.69 1.49 1.08 0.82 0.76 0.71 0.61 0.49 0.40 0.35 0.34 0.34 0.35 0.36 0.35 0.31 0.28 0.28", "r²SCAN, half a hole": "0.00 0.00 0.00 0.00 0.00 0.00 0.02 0.06 0.12 0.19 0.25 0.33 0.42 0.47 0.50 0.51 0.50 0.54 0.61 0.71 0.81 0.86 0.92 1.12 1.30 1.27 1.24 1.37 1.39 1.15 0.86 0.64 0.54 0.50 0.50 0.49 0.47 0.43 0.37 0.36 0.36", "LAK, whole hole": "0.00 0.00 0.00 0.00 0.00 0.00 0.01 0.03 0.08 0.14 0.22 0.30 0.41 0.52 0.57 0.58 0.56 0.54 0.60 0.76 0.94 1.12 1.42 1.65 1.47 1.06 0.78 0.71 0.69 0.62 0.50 0.41 0.35 0.33 0.33 0.34 0.36 0.36 0.32 0.28 0.27"}, "peaks_in_eV_(and_Mb)": {"r²SCAN, whole hole": "539.5 (1.69)", "r²SCAN, half a hole": "540.1 (1.31), 541.8 (1.42)", "LAK, whole hole": "539.5 (1.65)"}, "edge_eV": {"r²SCAN, whole hole": 533.11, "r²SCAN, half a hole": 532.99, "LAK, whole hole": 533.2}, "mean_energy_eV": {"r²SCAN, whole hole": 539.71, "r²SCAN, half a hole": 540.35, "LAK, whole hole": 539.73}}, "change_from_the_perfect_film_eV": {"edge": {"r²SCAN, whole hole": 1.03, "r²SCAN, half a hole": 1.04, "LAK, whole hole": 1.2}, "mean energy": {"r²SCAN, whole hole": 1.01, "r²SCAN, half a hole": 1.4, "LAK, whole hole": 1.09}}, "run_times": ["r²SCAN ground state, with core levels and field gradients, in VASP, 2 runs (154 to 155 atoms): 378 to 429 s each on 16 vCPUs (Intel Xeon).", "r²SCAN single point with a core hole, and its absorption at that density, in VASP, 2 runs (154 to 155 atoms): 1,446 to 2,382 s each on 16 vCPUs (AMD EPYC, Intel Xeon).", "r²SCAN single point with half a core hole, and its absorption at that density, in VASP, 2 runs (154 to 155 atoms): 1,672 to 2,393 s each on 16 vCPUs (AMD EPYC, Intel Xeon).", "LAK single point with a core hole, and its absorption at that density, in VASP, 2 runs (154 to 155 atoms): 2,246 to 2,693 s each on 16 vCPUs (AMD EPYC, Intel Xeon).", "LAK ground state, with core levels and field gradients, in VASP, 2 runs (154 to 155 atoms): 559 to 852 s each on 16 vCPUs (AMD EPYC, Intel Xeon)."]}